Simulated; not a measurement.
{"formula": "Cs2H6TeO6Cl2", "space_group": "P2_1/c", "property": "orbital make-up of the electronic states", "method": {"name": "r²SCAN, with Löwdin's projections of the states", "program": "our DFT code", "known_error": "In our tests on 61 crystals, our DFT code and VASP agreed within 0.05 eV on a centre and 1 point on a share nine times in ten, but another choice of orbitals often changes a share by 10 to 60% of itself, and typically moves a centre by 0.1 eV, or by 0.3 for an early metal's d and 0.7 for a metal's p."}, "notes": ["Our DFT code projects the states on free atoms' orbitals, made orthogonal by Löwdin's method, and our own script averages over energy, so counts and shares are approximate.", "A shell's centre is the mean energy of the middle 80% of its filled states, over all its element's atoms, and its marks are the means around their 10% and 90% points. Its count includes its share of the bonds, so a formally empty shell has one too.", "What a shell has below the lowest energy that is counted, as in the 2s bands of N, O and F, is left out, so its count can be short.", "Energies are from the valence-band top, and states are counted down to −12 eV, or −17 for Cs 5p and Te 5s. A shell may have gaps between its marks, so its centre is a mean and needn't be a level. Weight in a distant band can pull a mark far out, and the centre too.", "The shares of the highest filled and the lowest empty state are means over any states that are degenerate with them. Those within 0.3 eV can differ, since a flatter band nearby can outweigh that state.", "The rest of the states lies in shells that aren't named, such as most elements' outer s, or in no orbital, as between the atoms. Most metals' empty p shells aren't projected on, so their neighbours' counts and shares take in part of that weight.", "The empty d shell of Cs isn't projected on, so the other atoms' shares take in part of that weight.", "These states are calculated without spin–orbit coupling, which would split Cs 5p and Te 5p.", "The remaining notes are on the crystal's structure and ground state.", "The gap in r²SCAN is typically 20 to 30% too narrow, by our tests."], "values": {"filled_shells": {"Cs 5p": {"electrons_per_atom": 6.0, "centre_eV": -5.61, "lower_mark_eV": -6.0, "upper_mark_eV": -5.0}, "H 1s": {"electrons_per_atom": 0.3, "centre_eV": -5.74, "lower_mark_eV": -8.5, "upper_mark_eV": -2.5}, "Te 5s": {"electrons_per_atom": 0.8, "centre_eV": -10.45, "lower_mark_eV": -10.5, "upper_mark_eV": -8.5}, "Te 5p": {"electrons_per_atom": 1.4, "centre_eV": -6.11, "lower_mark_eV": -7.2, "upper_mark_eV": -3.2}, "Cl 3p": {"electrons_per_atom": 5.7, "centre_eV": -0.24, "lower_mark_eV": -1.0, "upper_mark_eV": -0.1}, "O 2p": {"electrons_per_atom": 5.0, "centre_eV": -2.89, "lower_mark_eV": -6.8, "upper_mark_eV": -0.9}}, "shares_within_0.3_eV_of_the_valence_band_top_percent": {"Cl 3p": 87, "O 2p": 10, "H 1s": 1, "the rest": 2}, "shares_within_0.3_eV_of_the_conduction_band_bottom_percent": {"O 2p": 41, "Te 5s": 29, "H 1s": 4, "Cl 3p": 1, "the rest": 24}, "shares_of_the_highest_filled_state_percent": {"Cl 3p": 88, "O 2p": 11, "H 1s": 1, "the rest": 1}, "shares_of_the_lowest_empty_state_percent": {"O 2p": 36, "Te 5s": 25, "H 1s": 5, "Cl 3p": 1, "the rest": 33}}, "structure": {"cell": {"a": 6.282, "b": 11.19, "c": 7.923, "beta": 107.84}, "sites": [["Cs", "4e", 0.2416, 0.1301, 0.5576], ["H", "4e", 0.1556, 0.643, 0.3315], ["H", "4e", 0.2188, 0.6534, 0.7], ["H", "4e", 0.3821, 0.0795, 0.0744], ["Te", "2a", 0, 0, 0], ["Cl", "4e", 0.3773, 0.6692, 0.1877], ["O", "4e", 0.0168, 0.6406, 0.3654], ["O", "4e", 0.1734, 0.5723, 0.7213], ["O", "4e", 0.2643, 0.0674, 0.9613]], "relaxed_in": "r²SCAN", "starting_structure": "a calculated one from the Open Quantum Materials Database"}, "ground_state": {"method": "r²SCAN", "program": "our DFT code", "energy_above_hull_meV_per_atom": 0, "magnetic_order": "none"}, "notes_on_the_results": {"notes": ["The highest energy at which Cs 5p holds most of the states is −5.23 eV, with no empty range between that and the next filled states."]}, "run_times": {"this_property": ["Our DFT code, r²SCAN single point with density of states (34 atoms, 60 k-points, 400-point k-mesh for the density of states): 96 s on 16 vCPUs (Intel Xeon)."]}}